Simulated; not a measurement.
{"title": "Ga(CH₃)₂* → GaCH₃* + CH₃(g), at a surface P atom on GaP(110)", "sort": "desorption of a radical", "process": "epitaxy on GaP from the vapour, or its doping, pretreatment or contamination", "equation": "Ga(CH₃)₂* → GaCH₃* + CH₃(g)", "surface": "GaP(110): unreconstructed, and the face of cleavage rather than the usual one of growth. It is clean but for the reacting site. The site is two bonded surface atoms (Ga and P), of which the first bears CH₃ and the second Ga(CH₃)₂. The step takes place at the second of those two atoms. In the equation, * marks a group on the surface.", "series": [{"series": "desorption of a radical, as the crystal changes (reaction: Ga(CH₃)₂* → GaCH₃* + CH₃(g); face: (110); cover of the other sites: none; group's atom: the anion; other atom's group: CH₃)", "what_changes": "the crystal", "here": "GaP, at a surface P atom"}, {"series": "desorption of a radical, as the reaction changes (crystal: GaP; face: (110); cover of the other sites: none; other atom's group: CH₃; at a surface P atom)", "what_changes": "the reaction", "here": "Ga(CH₃)₂* → GaCH₃* + CH₃(g)"}], "method": {"slab": "The slab has 5 atomic layers, and was built at the bulk's r²SCAN+rVV10 lattice constants. Its lowest layer is held, as is the underside's ending of H. The top's reconstruction and cover were chosen, and weren't tested against others. For this record DFT relaxed all but the 24 held atoms of the slab's 85 (Ga₃₁P₃₀C₃H₂₁), in a periodic cell of 11.53 by 10.87 Å at 90° (1.25 nm²) that is 25 Å high.", "dft": "Plane-wave PAW DFT in our DFT code, with a cutoff of 510 eV (around which the plane waves fade out), a 2×2 mesh of k-points shifted from Γ by 0.5 and 0.5 of a step, Gaussian smearing of 0.02 eV and a dipole correction. Each gas is one molecule in a box, at the same cutoff. Structures were converged on r²SCAN+rVV10's own forces, to 0.03 eV/Å unless a doubt says otherwise, by our optimiser, in which a learned potential only chooses the next point. Each energy is then a single point with a search for lower electronic states, magnetic ones included. The values in HSE06-D3(BJ), rev-vdW-DF2, RPBE and ωB97M-V are such single points on r²SCAN+rVV10's structures, and not those methods' own minima or saddles. RPBE has no dispersion term, so can put a state that dispersion binds, as it does a large adsorbed molecule, far too high.", "search": "Where a state's sites or forms were searched, that was done with the potential PET-MAD (PET-MAD-S 1.6, learned from r²SCAN without spin), with D3(BJ) added. DFT relaxed the lowest few, and its lowest is given, passing over any that were seen to have split or swapped atoms. A lower form may exist.", "warnings": "The optimiser's points go through the program's interface for dynamics, which can warn of a trajectory's energy whenever the search jumps to an unrelated structure. A real change of electronic state at a given structure shows against its single point, and is then listed as a doubt."}, "known_errors": ["Too few measurements were found to check this sort of step. Against the measured barrier to methyl's desorption from GaAs(001), whose face and coverage needn't be ours, r²SCAN+rVV10 was 0.37 eV too low (19% of its size). On the same structures the error was 0.26 eV (13%) in HSE06-D3(BJ), 0.36 eV (18%) in rev-vdW-DF2, 0.74 eV (38%) in RPBE.", "On our structures, mostly of non-metals, VASP's single points repeated 133 of r²SCAN+rVV10's barriers to 0.008 eV on average (1% of their mean size), and 159 reaction energies to 0.012 eV (1%). A finer k-mesh moved such values by under 0.01 eV on average (under 1%), and by 0.17 eV at most.", "Energies are electronic ones, extrapolated to no smearing, with no zero-point, thermal or entropy terms and no spin–orbit coupling. They hold for this slab and coverage, and the slab's size wasn't varied for this case."], "values": [{"quantity": "desorption energy", "definition": "The energy that it takes to break the Ga–C bond and carry the radical to the gas, with the surface relaxed before and after. No path between the two was calculated.", "eV": {"r²SCAN+rVV10": 2.61, "HSE06-D3(BJ)": 2.82, "rev-vdW-DF2": 2.6, "RPBE": 1.96}, "agreement": "The slab's 3 methods with dispersion agree on the sign, and span 0.22 eV, or 8% of r²SCAN+rVV10's value. RPBE, without dispersion, has the same sign as r²SCAN+rVV10."}], "states": {"about": "All of these are r²SCAN+rVV10's, unless a key names another method. An atom's number is its place in the cell, and a bonded neighbour is any atom within about 1.3 times the sum of the covalent radii, which at a saddle can be a mere contact. Atoms' moments are Hirshfeld's. A slab's gap and edges are those of the whole thin slab at its k-points, surface states and underside included, so they aren't the material's own. Those points omit Γ, so they can overstate even the slab's gap, and serve only to compare states. Where a molecule has no bound empty level, its LUMO is a state of its box. The dipole is the whole cell's, and is positive where its positive end is on top.", "each": [{"state": "the surface before", "formula": "Ga₃₁P₃₀C₃H₂₁", "forms_relaxed_by_dft": 2, "bonded_neighbours_Å": {"Ga77": "C82 1.95, C78 1.96, P2 2.34", "C78": "H80 1.09, H81 1.09, H79 1.10, Ga77 1.96"}, "bader_charges_e": {"Ga77": 1.18, "C78": -0.44}, "gap_eV": {"r²SCAN+rVV10": 1.92, "HSE06-D3(BJ)": 2.39}, "band_edges_from_the_vacuum_eV": {"r²SCAN+rVV10": {"highest_filled": -5.27, "lowest_empty": -3.35}, "HSE06-D3(BJ)": {"highest_filled": -5.54, "lowest_empty": -3.15}}, "dipole_e_Å": 0.1, "positions_Å": "P2 3.87 1.27 14.95; Ga77 3.76 -0.53 16.44; C78 5.47 -1.19 17.12; H79 5.77 -0.55 17.95; H80 5.38 -2.21 17.50; H81 6.29 -1.12 16.40; C82 2.05 -1.22 17.09"}, {"state": "the surface after", "formula": "Ga₃₁P₃₀C₂H₁₈", "forms_relaxed_by_dft": 2, "bonded_neighbours_Å": {"Ga77": "C78 1.97, P2 2.47, P1 2.61, Ga10 2.91"}, "bader_charges_e": {"Ga77": 0.85}, "moments_muB": {"cell": 1.0, "Ga77": 0.27, "Ga10": 0.2}, "gap_eV": {"r²SCAN+rVV10": 0.79, "HSE06-D3(BJ)": 1.14}, "band_edges_from_the_vacuum_eV": {"r²SCAN+rVV10": {"highest_filled": -5.2, "lowest_empty": -4.42}, "HSE06-D3(BJ)": {"highest_filled": -5.4, "lowest_empty": -4.25}}, "dipole_e_Å": -0.01, "positions_Å": "P1 0.11 1.12 15.03; P2 3.72 1.10 15.03; Ga10 1.92 -2.86 14.75; Ga77 2.00 -0.30 16.13; C78 1.87 -0.38 18.09"}, {"state": "CH₃ in the gas", "formula": "CH₃", "bonded_neighbours_Å": {"C1": "H4 1.08, H3 1.08, H2 1.08"}, "bader_charges_e": {"C1": -0.1}, "moments_muB": {"molecule": 1.0, "C1": 0.82}, "homo_lumo_gap_eV": {"r²SCAN+rVV10": 3.84, "HSE06-D3(BJ)": 4.4}}]}, "run_times": ["relaxations with the learned potential PET-MAD and D3(BJ), 2 runs (81 to 85 atoms): 69 to 71 s each on 8 vCPUs (Intel Xeon).", "r²SCAN+rVV10 relaxation in our DFT code, with the learned potential PET-MAD choosing the steps, 4 runs (81 to 85 atoms): 116 to 657 s each on 16 vCPUs (AMD EPYC, Intel Xeon).", "r²SCAN+rVV10 single point in our DFT code, with a search for lower electronic states, 4 runs (81 to 85 atoms): 127 to 621 s each on 16 vCPUs (AMD EPYC, AMD EPYC 9755, Intel Xeon).", "rev-vdW-DF2 single point in our DFT code, with a search for lower electronic states, 2 runs (81 to 85 atoms): 76 to 237 s each on 16 vCPUs (AMD EPYC).", "RPBE single point in our DFT code, with a search for lower electronic states, 2 runs (81 to 85 atoms): 104 to 150 s each on 16 vCPUs (AMD EPYC, Intel Xeon).", "HSE06-D3(BJ) single point in our DFT code, with a search for lower electronic states, 2 runs (81 to 85 atoms): 802 to 841 s each on 16 vCPUs (AMD EPYC 9755, Intel Xeon).", "ωB97M-V single point in our DFT code, with a search for lower electronic states (85 atoms): 2,191 s on 16 vCPUs (AMD EPYC).", "r²SCAN+rVV10 relaxation of a molecule in our DFT code, with the learned potential PET-MAD choosing the steps (4 atoms): 38 s on 8 vCPUs (AMD EPYC).", "r²SCAN+rVV10 single point of a molecule in our DFT code, with a search for lower electronic states (4 atoms): 19 s on 8 vCPUs (AMD EPYC).", "rev-vdW-DF2 single point of a molecule in our DFT code, with a search for lower electronic states (4 atoms): 12 s on 8 vCPUs (AMD EPYC).", "RPBE single point of a molecule in our DFT code, with a search for lower electronic states (4 atoms): 8 s on 8 vCPUs (AMD EPYC).", "HSE06-D3(BJ) single point of a molecule in our DFT code, with a search for lower electronic states (4 atoms): 12 s on 8 vCPUs (AMD EPYC).", "ωB97M-V single point of a molecule in our DFT code, with a search for lower electronic states (4 atoms): 27 s on 8 vCPUs (AMD EPYC)."]}